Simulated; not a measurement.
{"formula": "Cu7Ga", "space_group": "Fm-3m", "property": "orbital make-up of the electronic states", "method": {"name": "r²SCAN, with Löwdin's projections of the states", "program": "our DFT code", "known_error": "In our tests on 61 crystals, our DFT code and VASP agreed within 0.05 eV on a centre and 1 point on a share nine times in ten, but another choice of orbitals often changes a share by 10 to 60% of itself, and typically moves a centre by 0.1 eV, or by 0.3 for an early metal's d and 0.7 for a metal's p."}, "notes": ["Our DFT code projects the states on free atoms' orbitals, made orthogonal by Löwdin's method, and our own script averages over energy, so counts and shares are approximate.", "A shell's centre is the mean energy of the middle 80% of its filled states, over all its element's atoms, and its marks are the means around their 10% and 90% points. Its count includes its share of the bonds, so a formally empty shell has one too.", "Energies are from the Fermi level, and states are counted down to −12 eV, or −17 for Ga 4s and Ga 4p. A shell may have gaps between its marks, so its centre is a mean and needn't be a level. Weight in a distant band can pull a mark far out, and the centre too.", "Densities of states are of both spins, and are converged to about 5%, except beside narrow peaks and in dips. Those at the Fermi level are averaged over about 0.1 eV, so beside a steep edge they take in its tail."], "caution": "Some of these results are doubtful; see the notes after them.", "values": {"filled_shells": {"Cu 3d": {"electrons_per_atom": 9.8, "centre_eV": -3.17, "lower_mark_eV": -4.7, "upper_mark_eV": -1.9}, "Ga 4s": {"electrons_per_atom": 1.4, "centre_eV": -7.33, "lower_mark_eV": -9.9, "upper_mark_eV": -1.4}, "Ga 4p": {"electrons_per_atom": 2.9, "centre_eV": -4.28, "lower_mark_eV": -7.2, "upper_mark_eV": -0.5}}, "states_at_the_fermi_level_per_eV_per_atom": 0.25, "mean_states_per_eV_per_atom_in_ranges_from_the_fermi_level": {"−1.5 to 0 eV": 0.36, "−0.3 to 0 eV": 0.33, "0 to 0.3 eV": 0.25, "0 to 1.5 eV": 0.25}, "shares_at_the_fermi_level_percent": {"Cu 3d": 31, "Ga 4p": 21, "Ga 4s": 3, "the rest": 44}, "states_at_the_fermi_level_per_eV_per_atom_of_its_element": {"Cu 3d": 0.09, "Ga 4s": 0.066, "Ga 4p": 0.42}}, "structure": {"cell": {"a": 7.226}, "sites": [["Cu", "4a", 0, 0, 0], ["Cu", "24d", 0, 0.25, 0.25], ["Ga", "4b", 0.5, 0.5, 0.5]], "relaxed_in": "r²SCAN", "starting_structure": "a calculated one from the Alexandria database"}, "ground_state": {"method": "r²SCAN", "program": "our DFT code", "energy_above_hull_meV_per_atom": 3, "magnetic_order": "none"}, "notes_on_the_results": {"notes": ["Within 1.5 eV of the Fermi level the density of states, per eV and atom and averaged over about 0.1 eV, is highest (0.53) at the lower end of that range. Within 1.5 eV of the Fermi level it is lowest (0.22) at the upper end of that range.", "The rest of the states lies in shells that aren't named, such as most elements' outer s, or in no orbital, as between the atoms. At the Fermi level it is so large that the named shells are a poor description. Most metals' empty p shells aren't projected on, so their neighbours' counts and shares take in part of that weight."]}, "run_times": {"this_property": ["Our DFT code, r²SCAN single point with density of states (8 atoms, 9×9×9 k-mesh, 16×16×16 k-mesh for the density of states): 23 s on 4 vCPUs (AMD EPYC)."]}}